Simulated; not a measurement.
{"formula": "K2Li4UO6", "space_group": "P-3m1", "property": "electric field gradients and quadrupole couplings", "method": {"name": "r²SCAN", "program": "dft", "known_error": "In our tests on 74 crystals, 83 quadrupole couplings of various elements lay typically 10% from the measured ones, and within 25% four times in five, though small ones can be far off."}, "notes": ["The gradients are for atoms at rest. Vzz is the tensor's principal value of largest size. A coupling is the size of eQVzz/h, for the isotope's tabulated quadrupole moment Q (Stone, IAEA, INDC(NDS)-0833, 2021). A site's number counts its element's sites in the structure's order. The gradients are calculated with harder PAW data than usual, which can change the gradients at elements other than U by about a tenth.", "Spin–orbit coupling is left out, which can move the gradients at and beside U. In our tests it moved some heavy elements' by next to nothing, and Bi's in Bi₂Se₃ by over half.", "The remaining notes are on the crystal's structure and ground state.", "Where empty 5f levels set the gap, that in r²SCAN can be far narrower than a hybrid functional's, and we haven't tested it against measurement.", "With spin–orbit coupling a gap in r²SCAN is usually too narrow, so it needn't be nearer the real one than the gap without."], "caution": "Some of these results are doubtful; see the notes after them.", "structure": {"cell": {"a": 6.038, "c": 5.587}, "sites": [["K", "2d", "1/3", "2/3", 0.0387], ["Li", "1a", 0, 0, 0], ["Li", "3f", 0.5, 0, 0.5], ["U", "1b", 0, 0, 0.5], ["O", "6i", 0.1648, 0.8352, 0.7064]], "relaxed_in": "r²SCAN", "starting_structure": "a calculated one from the Materials Project"}, "values": {"sites": {"K": {"Vzz_1e21_V_per_m2": -0.47, "asymmetry": 0.0, "isotope": "39K", "quadrupole_coupling_size_MHz": 0.685, "highest_NQR_line_MHz": 0.343}, "Li1": {"Vzz_1e21_V_per_m2": 0.056, "asymmetry": 0.0, "isotope": "7Li", "quadrupole_coupling_size_MHz": 0.054, "highest_NQR_line_MHz": 0.027}, "Li2": {"Vzz_1e21_V_per_m2": 0.47, "asymmetry": 0.19, "isotope": "7Li", "quadrupole_coupling_size_MHz": 0.459, "highest_NQR_line_MHz": 0.231}, "U": {"Vzz_1e21_V_per_m2": 29.2, "asymmetry": 0.0, "Vzz_axis": "along c"}, "O": {"Vzz_1e21_V_per_m2": -1.67, "asymmetry": 0.81, "isotope": "17O", "quadrupole_coupling_size_MHz": 1.03, "highest_NQR_line_MHz": 0.282}}}, "ground_state": {"method": "r²SCAN", "program": "dft", "energy_above_hull_meV_per_atom": 155, "magnetic_order": "none"}, "notes_on_the_results": {"notes": ["Where the asymmetry is near 1, Vzz's sign and axis say little."]}, "run_times": {"this_property": ["r²SCAN single point with electric field gradients (13 atoms, 252 k-points, 800 eV cutoff): 27 s on 4 vCPUs (AMD EPYC)."]}}